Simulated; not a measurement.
{"formula": "SrAu2GaGe", "space_group": "P4/nmm", "property": "orbital make-up of the electronic states", "method": {"name": "r²SCAN, with Löwdin's projections of the states", "program": "our DFT code", "known_error": "In our tests on 61 crystals, our DFT code and VASP agreed within 0.05 eV on a centre and 1 point on a share nine times in ten, but another choice of orbitals often changes a share by 10 to 60% of itself, and typically moves a centre by 0.1 eV, or by 0.3 for an early metal's d and 0.7 for a metal's p."}, "notes": ["Our DFT code projects the states on free atoms' orbitals, made orthogonal by Löwdin's method, and our own script averages over energy, so counts and shares are approximate.", "A shell's centre is the mean energy of the middle 80% of its filled states, over all its element's atoms, and its marks are the means around their 10% and 90% points. Its count includes its share of the bonds, so a formally empty shell has one too.", "Energies are from the Fermi level, and states are counted down to −12 eV, or −17 for Ga 4s, Ga 4p, Ge 4s and Ge 4p. A shell may have gaps between its marks, so its centre is a mean and needn't be a level. Weight in a distant band can pull a mark far out, and the centre too.", "Densities of states are of both spins, and are converged to about 5%, except beside narrow peaks and in dips. Those at the Fermi level are averaged over about 0.1 eV, so beside a steep edge they take in its tail.", "The rest of the states lies in shells that aren't named, such as most elements' outer s, or in no orbital, as between the atoms. Most metals' empty p shells aren't projected on, so their neighbours' counts and shares take in part of that weight.", "The empty d shell of Sr is projected on for the shares, and not for the counts.", "The d shell of Sr is wide enough to take in part of the neighbours' states, so its weight at the Fermi level can be too high.", "These states are calculated without spin–orbit coupling, which would split Au 5d."], "structure": {"origin_choice": 2, "cell": {"a": 4.476, "c": 10.63}, "sites": [["Sr", "2c", 0.25, 0.25, 0.2459], ["Au", "2a", 0.75, 0.25, 0], ["Au", "2c", 0.25, 0.25, 0.6269], ["Ga", "2b", 0.75, 0.25, 0.5], ["Ge", "2c", 0.25, 0.25, 0.8672]], "relaxed_in": "r²SCAN", "starting_structure": "a calculated one from the Open Quantum Materials Database"}, "values": {"filled_shells": {"Au 5d": {"electrons_per_atom": 9.6, "centre_eV": -5.09, "lower_mark_eV": -6.2, "upper_mark_eV": -3.6}, "Ga 4s": {"electrons_per_atom": 1.4, "centre_eV": -6.32, "lower_mark_eV": -9.2, "upper_mark_eV": -1.7}, "Ga 4p": {"electrons_per_atom": 2.4, "centre_eV": -3.09, "lower_mark_eV": -7.3, "upper_mark_eV": -0.4}, "Ge 4s": {"electrons_per_atom": 1.7, "centre_eV": -8.61, "lower_mark_eV": -10.4, "upper_mark_eV": -2.2}, "Ge 4p": {"electrons_per_atom": 3.3, "centre_eV": -3.14, "lower_mark_eV": -6.2, "upper_mark_eV": -0.4}}, "states_at_the_fermi_level_per_eV_per_atom": 0.41, "mean_states_per_eV_per_atom_in_ranges_from_the_fermi_level": {"−1.5 to 0 eV": 0.43, "−0.3 to 0 eV": 0.43, "0 to 0.3 eV": 0.35, "0 to 1.5 eV": 0.31}, "shares_at_the_fermi_level_percent": {"Ge 4p": 30, "Sr 4d": 22, "Ga 4p": 22, "Au 5d": 12, "Ga 4s": 3, "Ge 4s": 2, "the rest": 9}, "states_at_the_fermi_level_per_eV_per_atom_of_its_element": {"Sr 4d": 0.45, "Au 5d": 0.12, "Ga 4s": 0.056, "Ga 4p": 0.44, "Ge 4s": 0.045, "Ge 4p": 0.61}}, "ground_state": {"method": "r²SCAN", "program": "our DFT code", "energy_above_hull_meV_per_atom": 0, "magnetic_order": "none"}, "notes_on_the_results": {"notes": ["Within 1.5 eV of the Fermi level the density of states, per eV and atom and averaged over about 0.1 eV, is highest (0.50) at −0.70 eV. Within 1.5 eV of the Fermi level it is lowest (0.27) at +1.00 eV."]}, "run_times": {"this_property": ["Our DFT code, r²SCAN single point with density of states, 2 runs (10 atoms, 256 k-points, 1,575-point k-mesh for the density of states): 21 s each on 16 vCPUs (AMD EPYC).", "Of these, the runs added for the analysis of the shells (methods run: r²SCAN) used 5.6 vCPU-minutes.", "Of these, the runs added for the analysis of the Fermi level (methods run: r²SCAN) used 5.6 vCPU-minutes.", "A calculation may also rest on runs that weren't added for it."]}}